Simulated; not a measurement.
{"material": "amorphous Nd₀.₇P₀.₃O₁.₈ on GaN", "family": "amorphous insulators on GaN and silicon carbide", "design": {"channel": "GaN", "host": "Nd", "guest": "P", "share": 0.3, "nitrogen": 0}, "what": "one periodic stack of amorphous Nd₀.₇P₀.₃O₁.₈ and GaN(0001), with two interfaces", "formula": "Ga120Nd25H18N120O74P11", "method": "Quenched from the melt with the learned potential PET-MAD, and partly relaxed in r²SCAN (our DFT code) with the channel's inner planes held. The barriers use this stack's line-up, HSE06 edges for the channel, and dielectric-dependent PBE0 edges for the vibrating glass. The channel is two mirrored halves, whose backs are capped with hydrogen and face each other across a gap.", "check_against_measurements": {"summary": "Barriers for holes were compared with 18 photoemission values from three groups, mostly of simple oxides on GaN. A change of insulator within one group's values was 0.63 eV off, against 1.03 eV for predicting no change, but among the metal oxides alone it was hardly better than predicting no change. Barriers for electrons failed the same check (1.6 eV off, no better than no change), and oxynitrides, the interface's own dipole and the other properties are unchecked.", "properties": {"barrier for holes": {"bar": "missed, with an error in a change of 0.63 eV, where 0.5 was allowed and predicting no change gives 1.03", "least_change_taken_as_resolved": "0.65 eV"}}, "failed": {"barrier for electrons": "an error in a change of 1.63 eV, against a bar of 0.50 and 1.60 for predicting no change"}}, "known_limit": "Against 12 measured cases on GaN and SiC, ten of this method's conduction edges were within about 0.8 eV, as often high as low. MgO's was about 3 eV too low, and that of an oxide of Al and Ti 1.5 eV too high. So a change in the barrier for electrons between insulators was no better than predicting none. Where our DFT code holds a lanthanide's 4f shell in the core, it uses pslibrary's PAW files with an added f projector. That projector was set by agreement with VASP, so a repeat in VASP isn't wholly independent.", "caveats": ["The learned potential treated Nd as La. DFT has Nd with its 4f shell in the core, so the edges leave out any 4f levels.", "By our own rule, a cell is partly crystallised if its cations' strongest Bragg peak is over half a perfect crystal's. Glassy ones have 0.15 to 0.4 of it, and some lie between.", "The hybrid's gaps of these glasses can miss those of real films by about 2 eV either way. Silica's is 9.9 eV against a measured 8.9 (Afanas'ev and Stesmans, 2000), and MgO's barriers on GaN are 2.3 eV for holes and 0.1 for electrons, against a measured 1.2 and 2.8 (Supardan and colleagues, 2019)."], "quench_ps": 13.8, "partly_crystallised": false, "strongest_bragg_peak_of_the_cations": 0.215, "barriers_ev": {"electrons": 2.66, "holes": 0.547}, "r2scan_gap_at_one_k_point_ev": 2.174, "largest_force_left_ev_angstrom": 0.134, "structure_from_learned_potential": {"lattice_angstrom": [[9.567, 5.524, 0.0], [-9.567, 5.524, 0.0], [0.0, 0.0, 46.903]], "sites_fractional": [["Ga", 0.0029, 0.5011, 0.5957], ["Ga", 0.1695, 0.8324, 0.5948], ["Ga", 0.9926, 0.9947, 0.5985], ["Ga", 0.1675, 0.3324, 0.6026], ["Ga", 0.3356, 0.6655, 0.5948], ["Ga", 0.3337, 0.1639, 0.6012], ["Ga", 0.5022, 0.4975, 0.5995], ["Ga", 0.6578, 0.8225, 0.5953], ["Ga", 0.5024, 0.0007, 0.5966], ["Ga", 0.6697, 0.3345, 0.5998], ["Ga", 0.8339, 0.6662, 0.5986], ["Ga", 0.8356, 0.1721, 0.5969], ["N", 0.1679, 0.6656, 0.5826], ["N", 0.3339, 0.0009, 0.5844], ["N", 0.1635, 0.1627, 0.5874], ["N", 0.3334, 0.4956, 0.5856], ["N", 0.4971, 0.8327, 0.5824], ["N", 0.4993, 0.3291, 0.5857], ["N", 0.6683, 0.6607, 0.5838], ["N", 0.8288, 0.9972, 0.5852], ["N", 0.6682, 0.1696, 0.584], ["N", 0.8364, 0.5023, 0.585], ["N", 0.0007, 0.8334, 0.5852], ["N", 0.0063, 0.3361, 0.5847], ["Ga", 0.1668, 0.6662, 0.5414], ["Ga", 0.3342, 0.0016, 0.5427], ["Ga", 0.167, 0.1668, 0.5442], ["Ga", 0.3332, 0.498, 0.5433], ["Ga", 0.4995, 0.8337, 0.5415], ["Ga", 0.4999, 0.3324, 0.5438], ["Ga", 0.6665, 0.6648, 0.5424], ["Ga", 0.8329, 0.9999, 0.5428], ["Ga", 0.6669, 0.1677, 0.5426], ["Ga", 0.8329, 0.5, 0.5429], ["Ga", 0.9994, 0.8334, 0.5426], ["Ga", 0.0019, 0.3337, 0.5428], ["N", 0.0, 0.5, 0.5292], ["N", 0.1667, 0.8333, 0.5292], ["N", 0.0, 0.0, 0.5292], ["N", 0.1667, 0.3333, 0.5292], ["N", 0.3333, 0.6667, 0.5292], ["N", 0.3333, 0.1667, 0.5292], ["N", 0.5, 0.5, 0.5292], ["N", 0.6667, 0.8333, 0.5292], ["N", 0.5, 0.0, 0.5292], ["N", 0.6667, 0.3333, 0.5292], ["N", 0.8333, 0.6667, 0.5292], ["N", 0.8333, 0.1667, 0.5292], ["Ga", 0.0, 0.5, 0.4875], ["Ga", 0.1667, 0.8333, 0.4875], ["Ga", 0.0, 0.0, 0.4875], ["Ga", 0.1667, 0.3333, 0.4875], ["Ga", 0.3333, 0.6667, 0.4875], ["Ga", 0.3333, 0.1667, 0.4875], ["Ga", 0.5, 0.5, 0.4875], ["Ga", 0.6667, 0.8333, 0.4875], ["Ga", 0.5, 0.0, 0.4875], ["Ga", 0.6667, 0.3333, 0.4875], ["Ga", 0.8333, 0.6667, 0.4875], ["Ga", 0.8333, 0.1667, 0.4875], ["N", 0.1667, 0.6667, 0.4738], ["N", 0.3333, 1.0, 0.4738], ["N", 0.1667, 0.1667, 0.4738], ["N", 0.3333, 0.5, 0.4738], ["N", 0.5, 0.8333, 0.4738], ["N", 0.5, 0.3333, 0.4738], ["N", 0.6667, 0.6667, 0.4738], ["N", 0.8333, 1.0, 0.4738], ["N", 0.6667, 0.1667, 0.4738], ["N", 0.8333, 0.5, 0.4738], ["N", 0.0, 0.8333, 0.4738], ["N", 1.0, 0.3333, 0.4738], ["Ga", 0.1667, 0.6667, 0.4321], ["Ga", 0.3333, 1.0, 0.4321], ["Ga", 0.1667, 0.1667, 0.4321], ["Ga", 0.3333, 0.5, 0.4321], ["Ga", 0.5, 0.8333, 0.4321], ["Ga", 0.5, 0.3333, 0.4321], ["Ga", 0.6667, 0.6667, 0.4321], ["Ga", 0.8333, 1.0, 0.4321], ["Ga", 0.6667, 0.1667, 0.4321], ["Ga", 0.8333, 0.5, 0.4321], ["Ga", 0.0, 0.8333, 0.4321], ["Ga", 1.0, 0.3333, 0.4321], ["N", 0.0, 0.5, 0.4184], ["N", 0.1667, 0.8333, 0.4184], ["N", 0.0, 0.0, 0.4184], ["N", 0.1667, 0.3333, 0.4184], ["N", 0.3333, 0.6667, 0.4184], ["N", 0.3333, 0.1667, 0.4184], ["N", 0.5, 0.5, 0.4184], ["N", 0.6667, 0.8333, 0.4184], ["N", 0.5, 0.0, 0.4184], ["N", 0.6667, 0.3333, 0.4184], ["N", 0.8333, 0.6667, 0.4184], ["N", 0.8333, 0.1667, 0.4184], ["Ga", 0.0, 0.5, 0.3767], ["Ga", 0.1667, 0.8333, 0.3767], ["Ga", 0.0, 0.0, 0.3767], ["Ga", 0.1667, 0.3333, 0.3767], ["Ga", 0.3333, 0.6667, 0.3767], ["Ga", 0.3333, 0.1667, 0.3767], ["Ga", 0.5, 0.5, 0.3767], ["Ga", 0.6667, 0.8333, 0.3767], ["Ga", 0.5, 0.0, 0.3767], ["Ga", 0.6667, 0.3333, 0.3767], ["Ga", 0.8333, 0.6667, 0.3767], ["Ga", 0.8333, 0.1667, 0.3767], ["N", 0.1667, 0.6667, 0.3631], ["N", 0.3333, 1.0, 0.3631], ["N", 0.1667, 0.1667, 0.3631], ["N", 0.3333, 0.5, 0.3631], ["N", 0.5, 0.8333, 0.3631], ["N", 0.5, 0.3333, 0.3631], ["N", 0.6667, 0.6667, 0.3631], ["N", 0.8333, 1.0, 0.3631], ["N", 0.6667, 0.1667, 0.3631], ["N", 0.8333, 0.5, 0.3631], ["N", 0.0, 0.8333, 0.3631], ["N", 1.0, 0.3333, 0.3631], ["H", 0.3333, 1.0, 0.3413], ["H", 0.1667, 0.1667, 0.3413], ["H", 0.3333, 0.5, 0.3413], ["H", 0.5, 0.8333, 0.3413], ["H", 0.6667, 0.6667, 0.3413], ["H", 0.6667, 0.1667, 0.3413], ["H", 0.8333, 0.5, 0.3413], ["H", 0.0, 0.8333, 0.3413], ["H", 1.0, 0.3333, 0.3413], ["Ga", 0.9949, 0.4962, 0.9999], ["Ga", 0.171, 0.8416, 0.9972], ["Ga", 0.0059, 0.0029, 0.0034], ["Ga", 0.1689, 0.3339, 0.0024], ["Ga", 0.332, 0.6693, 0.9977], ["Ga", 0.3357, 0.1666, 0.0042], ["Ga", 0.5024, 0.5017, 0.0076], ["Ga", 0.6677, 0.8316, 0.9975], ["Ga", 0.5018, 0.9969, 0.9964], ["Ga", 0.6671, 0.3329, 0.998], ["Ga", 0.8402, 0.6674, 0.9987], ["Ga", 0.8339, 0.1662, 0.0083], ["N", 0.1639, 0.668, 0.0121], ["N", 0.3397, 0.0011, 0.0135], ["N", 0.1695, 0.1696, 0.0164], ["N", 0.3342, 0.5027, 0.0136], ["N", 0.5022, 0.8317, 0.0125], ["N", 0.5027, 0.3348, 0.0145], ["N", 0.6714, 0.6683, 0.0132], ["N", 0.8342, 0.9978, 0.0135], ["N", 0.6656, 0.1642, 0.0134], ["N", 0.8302, 0.4974, 0.0138], ["N", 0.0048, 0.8365, 0.0141], ["N", 0.0028, 0.3328, 0.0148], ["Ga", 0.1665, 0.6677, 0.0542], ["Ga", 0.3338, 0.998, 0.0551], ["Ga", 0.1669, 0.1669, 0.057], ["Ga", 0.3325, 0.5015, 0.0562], ["Ga", 0.5002, 0.8334, 0.0542], ["Ga", 0.5012, 0.3326, 0.0566], ["Ga", 0.6699, 0.6692, 0.0557], ["Ga", 0.8328, 0.9976, 0.0563], ["Ga", 0.6635, 0.1658, 0.0557], ["Ga", 0.8327, 0.4997, 0.055], ["Ga", 0.0016, 0.8328, 0.0554], ["Ga", 0.0016, 0.3353, 0.0568], ["N", 0.0, 0.5, 0.069], ["N", 0.1667, 0.8333, 0.069], ["N", 0.0, 0.0, 0.069], ["N", 0.1667, 0.3333, 0.069], ["N", 0.3333, 0.6667, 0.069], ["N", 0.3333, 0.1667, 0.069], ["N", 0.5, 0.5, 0.069], ["N", 0.6667, 0.8333, 0.069], ["N", 0.5, 0.0, 0.069], ["N", 0.6667, 0.3333, 0.069], ["N", 0.8333, 0.6667, 0.069], ["N", 0.8333, 0.1667, 0.069], ["Ga", 0.0, 0.5, 0.1107], ["Ga", 0.1667, 0.8333, 0.1107], ["Ga", 0.0, 0.0, 0.1107], ["Ga", 0.1667, 0.3333, 0.1107], ["Ga", 0.3333, 0.6667, 0.1107], ["Ga", 0.3333, 0.1667, 0.1107], ["Ga", 0.5, 0.5, 0.1107], ["Ga", 0.6667, 0.8333, 0.1107], ["Ga", 0.5, 0.0, 0.1107], ["Ga", 0.6667, 0.3333, 0.1107], ["Ga", 0.8333, 0.6667, 0.1107], ["Ga", 0.8333, 0.1667, 0.1107], ["N", 0.1667, 0.6667, 0.1244], ["N", 0.3333, 1.0, 0.1244], ["N", 0.1667, 0.1667, 0.1244], ["N", 0.3333, 0.5, 0.1244], ["N", 0.5, 0.8333, 0.1244], ["N", 0.5, 0.3333, 0.1244], ["N", 0.6667, 0.6667, 0.1244], ["N", 0.8333, 1.0, 0.1244], ["N", 0.6667, 0.1667, 0.1244], ["N", 0.8333, 0.5, 0.1244], ["N", 0.0, 0.8333, 0.1244], ["N", 1.0, 0.3333, 0.1244], ["Ga", 0.1667, 0.6667, 0.1661], ["Ga", 0.3333, 1.0, 0.1661], ["Ga", 0.1667, 0.1667, 0.1661], ["Ga", 0.3333, 0.5, 0.1661], ["Ga", 0.5, 0.8333, 0.1661], ["Ga", 0.5, 0.3333, 0.1661], ["Ga", 0.6667, 0.6667, 0.1661], ["Ga", 0.8333, 1.0, 0.1661], ["Ga", 0.6667, 0.1667, 0.1661], ["Ga", 0.8333, 0.5, 0.1661], ["Ga", 0.0, 0.8333, 0.1661], ["Ga", 1.0, 0.3333, 0.1661], ["N", 0.0, 0.5, 0.1798], ["N", 0.1667, 0.8333, 0.1798], ["N", 0.0, 0.0, 0.1798], ["N", 0.1667, 0.3333, 0.1798], ["N", 0.3333, 0.6667, 0.1798], ["N", 0.3333, 0.1667, 0.1798], ["N", 0.5, 0.5, 0.1798], ["N", 0.6667, 0.8333, 0.1798], ["N", 0.5, 0.0, 0.1798], ["N", 0.6667, 0.3333, 0.1798], ["N", 0.8333, 0.6667, 0.1798], ["N", 0.8333, 0.1667, 0.1798], ["Ga", 0.0, 0.5, 0.2215], ["Ga", 0.1667, 0.8333, 0.2215], ["Ga", 0.0, 0.0, 0.2215], ["Ga", 0.1667, 0.3333, 0.2215], ["Ga", 0.3333, 0.6667, 0.2215], ["Ga", 0.3333, 0.1667, 0.2215], ["Ga", 0.5, 0.5, 0.2215], ["Ga", 0.6667, 0.8333, 0.2215], ["Ga", 0.5, 0.0, 0.2215], ["Ga", 0.6667, 0.3333, 0.2215], ["Ga", 0.8333, 0.6667, 0.2215], ["Ga", 0.8333, 0.1667, 0.2215], ["N", 0.1667, 0.6667, 0.2351], ["N", 0.3333, 1.0, 0.2351], ["N", 0.1667, 0.1667, 0.2351], ["N", 0.3333, 0.5, 0.2351], ["N", 0.5, 0.8333, 0.2351], ["N", 0.5, 0.3333, 0.2351], ["N", 0.6667, 0.6667, 0.2351], ["N", 0.8333, 1.0, 0.2351], ["N", 0.6667, 0.1667, 0.2351], ["N", 0.8333, 0.5, 0.2351], ["N", 0.0, 0.8333, 0.2351], ["N", 1.0, 0.3333, 0.2351], ["H", 0.3333, 1.0, 0.2569], ["H", 0.1667, 0.1667, 0.2569], ["H", 0.3333, 0.5, 0.2569], ["H", 0.5, 0.8333, 0.2569], ["H", 0.6667, 0.6667, 0.2569], ["H", 0.6667, 0.1667, 0.2569], ["H", 0.8333, 0.5, 0.2569], ["H", 0.0, 0.8333, 0.2569], ["H", 1.0, 0.3333, 0.2569], ["O", 0.2917, 0.1388, 0.6995], ["O", 0.0416, 0.0457, 0.9636], ["O", 0.6168, 0.1829, 0.6878], ["Nd", 0.8543, 0.3423, 0.6697], ["O", 0.8543, 0.1309, 0.692], ["O", 0.8485, 0.1911, 0.6356], ["O", 0.3016, 0.6553, 0.6354], ["O", 0.8376, 0.6032, 0.8569], ["O", 0.6676, 0.2744, 0.7569], ["O", 0.2953, 0.8111, 0.7807], ["P", 0.0351, 0.3395, 0.7347], ["Nd", 0.5185, 0.3337, 0.6688], ["O", 0.937, 0.9533, 0.6408], ["O", 0.4593, 0.0275, 0.8081], ["Nd", 0.1798, 0.3177, 0.8158], ["O", 0.1074, 0.6449, 0.8333], ["Nd", 0.6664, 0.0841, 0.7246], ["Nd", 0.0851, 0.1644, 0.6751], ["O", 0.1823, 0.8014, 0.6349], ["O", 0.4635, 0.8019, 0.8159], ["O", 0.8564, 0.693, 0.6388], ["O", 0.5103, 0.996, 0.6354], ["Nd", 0.9322, 0.434, 0.8543], ["O", 0.0131, 0.4203, 0.7108], ["P", 0.1764, 0.6672, 0.6469], ["Nd", 0.6959, 0.9817, 0.6574], ["O", 0.1829, 0.4554, 0.8531], ["O", 0.1935, 0.1745, 0.9213], ["O", 0.509, 0.8755, 0.6941], ["Nd", 0.1166, 0.6545, 0.9348], ["O", 0.7191, 0.3272, 0.8249], ["O", 0.045, 0.0955, 0.7833], ["Nd", 0.757, 0.176, 0.8025], ["O", 0.3153, 0.8232, 0.9059], ["O", 0.2661, 0.0465, 0.8791], ["P", 0.9119, 0.9508, 0.7812], ["O", 0.976, 0.3509, 0.8099], ["O", 0.8998, 0.2391, 0.7505], ["O", 0.1309, 0.968, 0.7369], ["Nd", 0.7971, 0.306, 0.9296], ["O", 0.3352, 0.1461, 0.6406], ["Nd", 0.8772, 0.8408, 0.9303], ["O", 0.4406, 0.6456, 0.7401], ["P", 0.7561, 0.0674, 0.8869], ["O", 0.3595, 0.5994, 0.8976], ["P", 0.1358, 0.043, 0.8677], ["O", 0.0378, 0.5383, 0.6375], ["Nd", 0.0537, 0.5774, 0.7867], ["O", 0.3868, 0.4835, 0.7928], ["O", 0.7344, 0.4297, 0.8957], ["P", 0.8035, 0.5861, 0.8891], ["O", 0.7989, 0.144, 0.8579], ["O", 0.1916, 0.8712, 0.9584], ["Nd", 0.3008, 0.7311, 0.7278], ["O", 0.3194, 0.6579, 0.9593], ["O", 0.9551, 0.8395, 0.7879], ["Nd", 0.3064, 0.6994, 0.8597], ["O", 0.8284, 0.9026, 0.7531], ["O", 0.3603, 0.9829, 0.724], ["O", 0.3099, 0.1757, 0.9651], ["O", 0.63, 0.0726, 0.9009], ["O", 0.004, 0.9532, 0.8863], ["Nd", 0.5014, 0.7932, 0.9273], ["Nd", 0.3546, 0.4036, 0.743], ["Nd", 0.5761, 0.7083, 0.7821], ["O", 0.8777, 0.6904, 0.9615], ["O", 0.762, 0.7841, 0.6781], ["O", 0.0888, 0.9657, 0.8384], ["O", 0.7433, 0.4742, 0.7197], ["O", 0.7123, 0.9101, 0.884], ["O", 0.6894, 0.8284, 0.959], ["O", 0.5549, 0.9342, 0.7708], ["Nd", 0.5651, 0.4037, 0.8148], ["O", 0.502, 0.489, 0.6384], ["Nd", 0.4824, 0.637, 0.6698], ["O", 0.1584, 0.3185, 0.6418], ["Nd", 0.1774, 0.3705, 0.8979], ["O", 0.0848, 0.6938, 0.7426], ["O", 0.1762, 0.3087, 0.9627], ["Nd", 0.3648, 0.9801, 0.6691], ["O", 0.8076, 0.9463, 0.8045], ["P", 0.7066, 0.4265, 0.7508], ["O", 0.7182, 0.659, 0.8952], ["O", 0.7001, 0.3629, 0.6383], ["Nd", 0.2247, 0.0154, 0.7959], ["Nd", 0.8224, 0.8159, 0.8472], ["O", 0.3365, 0.2253, 0.8146], ["O", 0.3488, 0.1714, 0.7525], ["Nd", 0.9286, 0.7453, 0.7302], ["P", 0.8885, 0.8138, 0.6594], ["O", 0.4451, 0.4541, 0.6974], ["O", 0.0191, 0.4519, 0.9019], ["O", 0.6071, 0.7792, 0.6323], ["O", 0.0095, 0.8479, 0.68], ["O", 0.1431, 0.4498, 0.7563], ["O", 0.1974, 0.6901, 0.6789], ["O", 0.6509, 0.6429, 0.8213], ["O", 0.9722, 0.4517, 0.9624], ["O", 0.5021, 0.9827, 0.9579], ["P", 0.4416, 0.8952, 0.7943], ["P", 0.1795, 0.1762, 0.9529], ["O", 0.1153, 0.2677, 0.7227], ["O", 0.8781, 0.1423, 0.9085], ["O", 0.9409, 0.6696, 0.906], ["O", 0.8307, 0.5275, 0.7701], ["P", 0.2822, 0.0659, 0.7283], ["Nd", 0.372, 0.0342, 0.9252], ["O", 0.5877, 0.453, 0.7617], ["O", 0.1545, 0.1908, 0.8631], ["O", 0.641, 0.2997, 0.9607]]}, "structure_after_r2scan": {"lattice_angstrom": [[9.567, 5.524, 0.0], [-9.567, 5.524, 0.0], [0.0, 0.0, 46.903]], "sites_fractional": [["Ga", 0.0036, 0.5021, 0.5971], ["Ga", 0.1704, 0.833, 0.5961], ["Ga", 0.9926, 0.9964, 0.5993], ["Ga", 0.166, 0.3295, 0.6033], ["Ga", 0.3368, 0.666, 0.596], ["Ga", 0.3364, 0.1653, 0.6016], ["Ga", 0.5018, 0.4988, 0.6003], ["Ga", 0.6577, 0.8235, 0.5958], ["Ga", 0.5024, 0.0009, 0.5967], ["Ga", 0.6692, 0.3362, 0.6008], ["Ga", 0.8334, 0.6668, 0.5993], ["Ga", 0.834, 0.1727, 0.5972], ["N", 0.1683, 0.6661, 0.5834], ["N", 0.3335, 0.0006, 0.5845], ["N", 0.1645, 0.162, 0.5873], ["N", 0.3321, 0.4952, 0.5859], ["N", 0.4963, 0.8323, 0.5822], ["N", 0.5002, 0.3315, 0.5858], ["N", 0.6686, 0.6615, 0.584], ["N", 0.8293, 0.9985, 0.5852], ["N", 0.6673, 0.1714, 0.584], ["N", 0.8379, 0.5038, 0.5855], ["N", 0.0013, 0.8342, 0.5859], ["N", 0.0059, 0.337, 0.5852], ["Ga", 0.1669, 0.6663, 0.5421], ["Ga", 0.334, 0.0014, 0.543], ["Ga", 0.1672, 0.1666, 0.5445], ["Ga", 0.3329, 0.498, 0.5439], ["Ga", 0.4992, 0.8335, 0.5417], ["Ga", 0.5001, 0.3329, 0.5442], ["Ga", 0.6664, 0.6647, 0.5428], ["Ga", 0.833, 0.0001, 0.5431], ["Ga", 0.6667, 0.1681, 0.5429], ["Ga", 0.8332, 0.5001, 0.5434], ["Ga", 0.9996, 0.8336, 0.5432], ["Ga", 0.0021, 0.3341, 0.5434], ["N", 0.0, 0.5, 0.5292], ["N", 0.1667, 0.8333, 0.5292], ["N", 0.0, 0.0, 0.5292], ["N", 0.1667, 0.3333, 0.5292], ["N", 0.3333, 0.6667, 0.5292], ["N", 0.3333, 0.1667, 0.5292], ["N", 0.5, 0.5, 0.5292], ["N", 0.6667, 0.8333, 0.5292], ["N", 0.5, 0.0, 0.5292], ["N", 0.6667, 0.3333, 0.5292], ["N", 0.8333, 0.6667, 0.5292], ["N", 0.8333, 0.1667, 0.5292], ["Ga", 0.0, 0.5, 0.4875], ["Ga", 0.1667, 0.8333, 0.4875], ["Ga", 0.0, 0.0, 0.4875], ["Ga", 0.1667, 0.3333, 0.4875], ["Ga", 0.3333, 0.6667, 0.4875], ["Ga", 0.3333, 0.1667, 0.4875], ["Ga", 0.5, 0.5, 0.4875], ["Ga", 0.6667, 0.8333, 0.4875], ["Ga", 0.5, 0.0, 0.4875], ["Ga", 0.6667, 0.3333, 0.4875], ["Ga", 0.8333, 0.6667, 0.4875], ["Ga", 0.8333, 0.1667, 0.4875], ["N", 0.1667, 0.6667, 0.4738], ["N", 0.3333, 1.0, 0.4738], ["N", 0.1667, 0.1667, 0.4738], ["N", 0.3333, 0.5, 0.4738], ["N", 0.5, 0.8333, 0.4738], ["N", 0.5, 0.3333, 0.4738], ["N", 0.6667, 0.6667, 0.4738], ["N", 0.8333, 1.0, 0.4738], ["N", 0.6667, 0.1667, 0.4738], ["N", 0.8333, 0.5, 0.4738], ["N", 0.0, 0.8333, 0.4738], ["N", 1.0, 0.3333, 0.4738], ["Ga", 0.1667, 0.6667, 0.4321], ["Ga", 0.3333, 1.0, 0.4321], ["Ga", 0.1667, 0.1667, 0.4321], ["Ga", 0.3333, 0.5, 0.4321], ["Ga", 0.5, 0.8333, 0.4321], ["Ga", 0.5, 0.3333, 0.4321], ["Ga", 0.6667, 0.6667, 0.4321], ["Ga", 0.8333, 1.0, 0.4321], ["Ga", 0.6667, 0.1667, 0.4321], ["Ga", 0.8333, 0.5, 0.4321], ["Ga", 0.0, 0.8333, 0.4321], ["Ga", 1.0, 0.3333, 0.4321], ["N", 0.0, 0.5, 0.4184], ["N", 0.1667, 0.8333, 0.4184], ["N", 0.0, 0.0, 0.4184], ["N", 0.1667, 0.3333, 0.4184], ["N", 0.3333, 0.6667, 0.4184], ["N", 0.3333, 0.1667, 0.4184], ["N", 0.5, 0.5, 0.4184], ["N", 0.6667, 0.8333, 0.4184], ["N", 0.5, 0.0, 0.4184], ["N", 0.6667, 0.3333, 0.4184], ["N", 0.8333, 0.6667, 0.4184], ["N", 0.8333, 0.1667, 0.4184], ["Ga", 0.0, 0.5, 0.3767], ["Ga", 0.1667, 0.8333, 0.3767], ["Ga", 0.0, 0.0, 0.3767], ["Ga", 0.1667, 0.3333, 0.3767], ["Ga", 0.3333, 0.6667, 0.3767], ["Ga", 0.3333, 0.1667, 0.3767], ["Ga", 0.5, 0.5, 0.3767], ["Ga", 0.6667, 0.8333, 0.3767], ["Ga", 0.5, 0.0, 0.3767], ["Ga", 0.6667, 0.3333, 0.3767], ["Ga", 0.8333, 0.6667, 0.3767], ["Ga", 0.8333, 0.1667, 0.3767], ["N", 0.1667, 0.6667, 0.3631], ["N", 0.3333, 1.0, 0.3631], ["N", 0.1667, 0.1667, 0.3631], ["N", 0.3333, 0.5, 0.3631], ["N", 0.5, 0.8333, 0.3631], ["N", 0.5, 0.3333, 0.3631], ["N", 0.6667, 0.6667, 0.3631], ["N", 0.8333, 1.0, 0.3631], ["N", 0.6667, 0.1667, 0.3631], ["N", 0.8333, 0.5, 0.3631], ["N", 0.0, 0.8333, 0.3631], ["N", 1.0, 0.3333, 0.3631], ["H", 0.3333, 1.0, 0.3413], ["H", 0.1667, 0.1667, 0.3413], ["H", 0.3333, 0.5, 0.3413], ["H", 0.5, 0.8333, 0.3413], ["H", 0.6667, 0.6667, 0.3413], ["H", 0.6667, 0.1667, 0.3413], ["H", 0.8333, 0.5, 0.3413], ["H", 0.0, 0.8333, 0.3413], ["H", 1.0, 0.3333, 0.3413], ["Ga", 0.9946, 0.498, 0.9978], ["Ga", 0.1682, 0.8387, 0.995], ["Ga", 0.0047, 0.0028, 0.0022], ["Ga", 0.1677, 0.3347, 0.0025], ["Ga", 0.3316, 0.6709, 0.9972], ["Ga", 0.3337, 0.1665, 0.0021], ["Ga", 0.5011, 0.5022, 0.0068], ["Ga", 0.6658, 0.8316, 0.996], ["Ga", 0.4999, 0.9964, 0.9948], ["Ga", 0.6664, 0.3329, 0.9968], ["Ga", 0.8364, 0.6669, 0.9992], ["Ga", 0.8326, 0.1666, 0.0069], ["N", 0.1628, 0.668, 0.0116], ["N", 0.3367, 0.0005, 0.0122], ["N", 0.1688, 0.1691, 0.0158], ["N", 0.3333, 0.5035, 0.0136], ["N", 0.5021, 0.8332, 0.0121], ["N", 0.5006, 0.3342, 0.0136], ["N", 0.6682, 0.6693, 0.0135], ["N", 0.8335, 0.9982, 0.0129], ["N", 0.6637, 0.1635, 0.0129], ["N", 0.8299, 0.4968, 0.0133], ["N", 0.0049, 0.8371, 0.0135], ["N", 0.0011, 0.3342, 0.0142], ["Ga", 0.1659, 0.6678, 0.0536], ["Ga", 0.3333, 0.9979, 0.054], ["Ga", 0.167, 0.1666, 0.0565], ["Ga", 0.3326, 0.5019, 0.0558], ["Ga", 0.5004, 0.8338, 0.0536], ["Ga", 0.5007, 0.3322, 0.0558], ["Ga", 0.6692, 0.6694, 0.0554], ["Ga", 0.8326, 0.9977, 0.0556], ["Ga", 0.6631, 0.1654, 0.055], ["Ga", 0.8329, 0.4994, 0.0544], ["Ga", 0.0021, 0.8332, 0.0547], ["Ga", 0.001, 0.3356, 0.0561], ["N", 0.0, 0.5, 0.069], ["N", 0.1667, 0.8333, 0.069], ["N", 0.0, 0.0, 0.069], ["N", 0.1667, 0.3333, 0.069], ["N", 0.3333, 0.6667, 0.069], ["N", 0.3333, 0.1667, 0.069], ["N", 0.5, 0.5, 0.069], ["N", 0.6667, 0.8333, 0.069], ["N", 0.5, 0.0, 0.069], ["N", 0.6667, 0.3333, 0.069], ["N", 0.8333, 0.6667, 0.069], ["N", 0.8333, 0.1667, 0.069], ["Ga", 0.0, 0.5, 0.1107], ["Ga", 0.1667, 0.8333, 0.1107], ["Ga", 0.0, 0.0, 0.1107], ["Ga", 0.1667, 0.3333, 0.1107], ["Ga", 0.3333, 0.6667, 0.1107], ["Ga", 0.3333, 0.1667, 0.1107], ["Ga", 0.5, 0.5, 0.1107], ["Ga", 0.6667, 0.8333, 0.1107], ["Ga", 0.5, 0.0, 0.1107], ["Ga", 0.6667, 0.3333, 0.1107], ["Ga", 0.8333, 0.6667, 0.1107], ["Ga", 0.8333, 0.1667, 0.1107], ["N", 0.1667, 0.6667, 0.1244], ["N", 0.3333, 1.0, 0.1244], ["N", 0.1667, 0.1667, 0.1244], ["N", 0.3333, 0.5, 0.1244], ["N", 0.5, 0.8333, 0.1244], ["N", 0.5, 0.3333, 0.1244], ["N", 0.6667, 0.6667, 0.1244], ["N", 0.8333, 1.0, 0.1244], ["N", 0.6667, 0.1667, 0.1244], ["N", 0.8333, 0.5, 0.1244], ["N", 0.0, 0.8333, 0.1244], ["N", 1.0, 0.3333, 0.1244], ["Ga", 0.1667, 0.6667, 0.1661], ["Ga", 0.3333, 1.0, 0.1661], ["Ga", 0.1667, 0.1667, 0.1661], ["Ga", 0.3333, 0.5, 0.1661], ["Ga", 0.5, 0.8333, 0.1661], ["Ga", 0.5, 0.3333, 0.1661], ["Ga", 0.6667, 0.6667, 0.1661], ["Ga", 0.8333, 1.0, 0.1661], ["Ga", 0.6667, 0.1667, 0.1661], ["Ga", 0.8333, 0.5, 0.1661], ["Ga", 0.0, 0.8333, 0.1661], ["Ga", 1.0, 0.3333, 0.1661], ["N", 0.0, 0.5, 0.1798], ["N", 0.1667, 0.8333, 0.1798], ["N", 0.0, 0.0, 0.1798], ["N", 0.1667, 0.3333, 0.1798], ["N", 0.3333, 0.6667, 0.1798], ["N", 0.3333, 0.1667, 0.1798], ["N", 0.5, 0.5, 0.1798], ["N", 0.6667, 0.8333, 0.1798], ["N", 0.5, 0.0, 0.1798], ["N", 0.6667, 0.3333, 0.1798], ["N", 0.8333, 0.6667, 0.1798], ["N", 0.8333, 0.1667, 0.1798], ["Ga", 0.0, 0.5, 0.2215], ["Ga", 0.1667, 0.8333, 0.2215], ["Ga", 0.0, 0.0, 0.2215], ["Ga", 0.1667, 0.3333, 0.2215], ["Ga", 0.3333, 0.6667, 0.2215], ["Ga", 0.3333, 0.1667, 0.2215], ["Ga", 0.5, 0.5, 0.2215], ["Ga", 0.6667, 0.8333, 0.2215], ["Ga", 0.5, 0.0, 0.2215], ["Ga", 0.6667, 0.3333, 0.2215], ["Ga", 0.8333, 0.6667, 0.2215], ["Ga", 0.8333, 0.1667, 0.2215], ["N", 0.1667, 0.6667, 0.2351], ["N", 0.3333, 1.0, 0.2351], ["N", 0.1667, 0.1667, 0.2351], ["N", 0.3333, 0.5, 0.2351], ["N", 0.5, 0.8333, 0.2351], ["N", 0.5, 0.3333, 0.2351], ["N", 0.6667, 0.6667, 0.2351], ["N", 0.8333, 1.0, 0.2351], ["N", 0.6667, 0.1667, 0.2351], ["N", 0.8333, 0.5, 0.2351], ["N", 0.0, 0.8333, 0.2351], ["N", 1.0, 0.3333, 0.2351], ["H", 0.3333, 1.0, 0.2569], ["H", 0.1667, 0.1667, 0.2569], ["H", 0.3333, 0.5, 0.2569], ["H", 0.5, 0.8333, 0.2569], ["H", 0.6667, 0.6667, 0.2569], ["H", 0.6667, 0.1667, 0.2569], ["H", 0.8333, 0.5, 0.2569], ["H", 0.0, 0.8333, 0.2569], ["H", 1.0, 0.3333, 0.2569], ["O", 0.279, 0.132, 0.6977], ["O", 0.0358, 0.0466, 0.9621], ["O", 0.6109, 0.1863, 0.686], ["Nd", 0.8441, 0.3377, 0.6696], ["O", 0.8457, 0.1268, 0.6917], ["O", 0.8363, 0.1899, 0.6356], ["O", 0.3008, 0.6502, 0.6364], ["O", 0.8625, 0.6342, 0.8581], ["O", 0.6662, 0.2832, 0.7534], ["O", 0.2866, 0.8204, 0.7797], ["P", 0.0121, 0.3208, 0.7363], ["Nd", 0.5133, 0.3393, 0.6697], ["O", 0.9301, 0.9557, 0.6417], ["O", 0.4505, 0.036, 0.8071], ["Nd", 0.1658, 0.3178, 0.8132], ["O", 0.1035, 0.6445, 0.8302], ["Nd", 0.6645, 0.0936, 0.7242], ["Nd", 0.0721, 0.1544, 0.6774], ["O", 0.1898, 0.8047, 0.6363], ["O", 0.4507, 0.8063, 0.8153], ["O", 0.853, 0.6971, 0.6393], ["O", 0.5108, 0.9918, 0.6349], ["Nd", 0.9188, 0.4464, 0.8505], ["O", 0.972, 0.3953, 0.714], ["P", 0.1799, 0.6686, 0.6487], ["Nd", 0.6907, 0.9811, 0.6577], ["O", 0.1847, 0.4577, 0.8502], ["O", 0.1815, 0.1876, 0.9199], ["O", 0.5109, 0.8854, 0.6935], ["Nd", 0.1344, 0.651, 0.9304], ["O", 0.7114, 0.3493, 0.8216], ["O", 0.034, 0.0895, 0.7828], ["Nd", 0.7396, 0.1858, 0.8021], ["O", 0.3203, 0.8318, 0.9027], ["O", 0.247, 0.048, 0.8807], ["P", 0.9036, 0.9421, 0.7811], ["O", 0.9606, 0.3532, 0.8087], ["O", 0.8814, 0.21, 0.7523], ["O", 0.1337, 0.965, 0.7376], ["Nd", 0.7984, 0.3273, 0.9264], ["O", 0.351, 0.152, 0.6405], ["Nd", 0.8746, 0.8423, 0.931], ["O", 0.4307, 0.6511, 0.7407], ["P", 0.7346, 0.0818, 0.8848], ["O", 0.3255, 0.5943, 0.9003], ["P", 0.1184, 0.041, 0.8673], ["O", 0.0385, 0.5407, 0.6395], ["Nd", 0.046, 0.5743, 0.7836], ["O", 0.3758, 0.4858, 0.7916], ["O", 0.7377, 0.4465, 0.8934], ["P", 0.8155, 0.6057, 0.8896], ["O", 0.7677, 0.1478, 0.8547], ["O", 0.1806, 0.8594, 0.956], ["Nd", 0.3126, 0.7594, 0.7286], ["O", 0.3227, 0.6622, 0.959], ["O", 0.9575, 0.8378, 0.7869], ["Nd", 0.2924, 0.6925, 0.8578], ["O", 0.8186, 0.8873, 0.7532], ["O", 0.3709, 0.0012, 0.7236], ["O", 0.3017, 0.171, 0.9626], ["O", 0.6184, 0.0994, 0.9003], ["O", 0.9847, 0.9551, 0.8858], ["Nd", 0.4952, 0.7956, 0.9259], ["Nd", 0.3426, 0.4126, 0.7425], ["Nd", 0.5645, 0.7142, 0.7832], ["O", 0.8518, 0.6867, 0.962], ["O", 0.7465, 0.7844, 0.6772], ["O", 0.076, 0.9597, 0.8383], ["O", 0.7264, 0.4816, 0.7165], ["O", 0.6878, 0.9231, 0.8838], ["O", 0.6836, 0.8345, 0.9573], ["O", 0.5471, 0.9402, 0.7702], ["Nd", 0.5418, 0.4063, 0.8114], ["O", 0.4967, 0.4916, 0.6389], ["Nd", 0.4827, 0.6417, 0.6706], ["O", 0.1461, 0.2997, 0.6417], ["Nd", 0.1521, 0.3631, 0.8939], ["O", 0.0885, 0.6893, 0.7402], ["O", 0.1734, 0.3111, 0.9633], ["Nd", 0.3756, 0.9893, 0.6695], ["O", 0.7974, 0.9329, 0.8043], ["P", 0.6989, 0.4343, 0.7479], ["O", 0.7273, 0.6777, 0.8946], ["O", 0.6981, 0.3731, 0.6388], ["Nd", 0.2106, 0.0166, 0.795], ["Nd", 0.8123, 0.8161, 0.8473], ["O", 0.3174, 0.2265, 0.8131], ["O", 0.3413, 0.1846, 0.7508], ["Nd", 0.9288, 0.7461, 0.7315], ["P", 0.8777, 0.8144, 0.6602], ["O", 0.4296, 0.4529, 0.6971], ["O", 0.0113, 0.4641, 0.8975], ["O", 0.6034, 0.7813, 0.6321], ["O", 0.9935, 0.8478, 0.682], ["O", 0.1208, 0.4294, 0.7581], ["O", 0.2064, 0.6927, 0.6804], ["O", 0.6362, 0.6392, 0.8219], ["O", 0.9757, 0.4604, 0.96], ["O", 0.4929, 0.9763, 0.9564], ["P", 0.4324, 0.9026, 0.7937], ["P", 0.1733, 0.1804, 0.9515], ["O", 0.1032, 0.2643, 0.7222], ["O", 0.8665, 0.1658, 0.9041], ["O", 0.943, 0.6786, 0.9095], ["O", 0.8302, 0.5388, 0.7652], ["P", 0.2802, 0.0726, 0.7277], ["Nd", 0.3668, 0.0318, 0.9235], ["O", 0.5799, 0.4572, 0.7604], ["O", 0.1345, 0.1869, 0.8609], ["O", 0.6394, 0.2968, 0.9597]]}, "definitions": "The barrier for holes is the channel's valence edge less the insulator's, and that for electrons is the insulator's conduction edge less the channel's. By our own rule, the glass's valence edge passes over one filled level for every 20 anions, which in oxides usually puts it 0.2 to 0.7 eV under the highest, and with nitrogen can put it further. Its conduction edge passes over up to as many empty levels that are spread over fewer than ten atoms.", "run_times": ["r²SCAN and HSE06 on the channel's crystal in our DFT code (4 atoms): 11 s on 16 vCPUs (Intel Xeon).", "melt, quench and vibrations of the glass with PET-MAD, 6 runs (101 atoms): 1,680 to 4,231 s each on 4 vCPUs (AMD EPYC).", "r²SCAN relaxation of the glass in our DFT code, 6 runs (101 atoms): 338 to 724 s each on 16 vCPUs (Intel Xeon).", "levels of the glass in our DFT code, once with HSE06 and twice with dielectric-dependent PBE0, 6 runs (101 atoms): 313 to 523 s each on 16 vCPUs (Intel Xeon).", "melt and quench of the insulator on the channel with PET-MAD, 10 runs (278 atoms): 534 to 1,595 s each on 16 vCPUs (AMD EPYC, Intel Xeon).", "r²SCAN relaxation of the stack in our DFT code, 10 runs (368 atoms): 575 to 1,674 s each on 16 vCPUs (Intel Xeon)."]}